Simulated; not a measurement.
{"formula": "Fe2P2O7", "space_group": "P2_1/c", "property": "magnetic ground state among collinear orders", "method": {"name": "r²SCAN+U (U = 2.5 eV on Fe)", "program": "dft", "known_error": "On oxides and halides with a U in our tests, it told rightly whether a magnet has a net moment or is an antiferromagnet in 158 of 184, missed measured ordered moments by 0.3 μB on average, and gave an order to 10 of 11 that really have none. Its competing phases and elements may have used any of our builds. Put on one zero, their energies agreed within 0.13 meV per atom in nine of ten, but about one magnetic run in fifty ended in another state."}, "notes": ["The moments are spins alone, and a site's is that within a sphere whose radius is about 0.4 of its atom's shortest bond.", "A label such as Fe1 counts that element's sites, in the structure's order.", "In our tests on oxides, the gap in r²SCAN with a U missed measured ones by 0.5 eV on average, and was about as often too wide as too narrow."], "caution": "Some of these results are doubtful; see the notes after them.", "structure": {"cell": {"a": 7.116, "b": 8.516, "c": 9.009, "beta": 114.23}, "sites": [["Fe", "4e", 0.2052, 0.0578, 0.3257], ["Fe", "4e", 0.2653, 0.0696, 0.8898], ["P", "4e", 0.029, 0.7246, 0.9683], ["P", "4e", 0.4402, 0.7339, 0.2599], ["O", "4e", 0.0196, 0.0927, 0.6568], ["O", "4e", 0.0506, 0.6164, 0.3994], ["O", "4e", 0.1241, 0.2303, 0.4525], ["O", "4e", 0.2446, 0.6714, 0.1045], ["O", "4e", 0.3884, 0.2427, 0.2989], ["O", "4e", 0.3887, 0.6106, 0.8133], ["O", "4e", 0.4795, 0.6033, 0.3853]], "relaxed_in": "r²SCAN+U (U = 2.5 eV on Fe)", "starting_structure": "a measured one from the Crystallography Open Database"}, "values": {"magnetic_order": "antiferromagnetic", "kind_of_order_is_decided_in_this_method": true, "net_moment_μB_per_formula_unit": 0.0, "site_moments_μB": {"Fe1": [3.39, -3.39], "Fe2": [3.51, -3.51], "O1": [0.04, -0.04], "O2": [0.04, -0.04], "O3": [0.04, -0.04], "O5": [0.04, -0.04], "O6": [0.03, -0.03], "O7": [0.04, -0.04]}, "list_of_orders": [{"order": "the ground state's order (spins opposed in none of the Fe1–Fe2 pairs at 3.22 Å, none at 3.29 Å, none of the Fe2–Fe2 pairs at 3.33 Å and all of the Fe1–Fe2 pairs at 4.12 Å)", "energy_meV_per_magnetic_atom": -2.0}, {"order": "spins opposed in none of the Fe1–Fe2 pairs at 3.22 Å, none at 3.29 Å, all of the Fe2–Fe2 pairs at 3.33 Å and all of the Fe1–Fe2 pairs at 4.12 Å", "energy_meV_per_magnetic_atom": -0.9}, {"order": "spins opposed in none of the Fe1–Fe2 pairs at 3.22 Å, none at 3.29 Å, all of the Fe2–Fe2 pairs at 3.33 Å and none of the Fe1–Fe2 pairs at 4.12 Å", "energy_meV_per_magnetic_atom": -0.5}, {"order": "parallel spins", "energy_meV_per_magnetic_atom": 0}, {"order": "spins opposed in all of the Fe1–Fe2 pairs at 3.22 Å, none at 3.29 Å, none of the Fe2–Fe2 pairs at 3.33 Å and none of the Fe1–Fe2 pairs at 4.12 Å", "energy_meV_per_magnetic_atom": 0.5}]}, "ground_state": {"method": "r²SCAN+U", "program": "dft", "energy_above_hull_meV_per_atom": 0}, "notes_on_the_results": {"notes": ["By their coarse meshes of k-points, the list's energies can be several meV off.", "The crystal's relaxation moved far from the starting structure.", "Spins are parallel out to 3.33 Å, and opposed in all of the Fe1–Fe2 pairs at 4.12 Å and in none of the Fe1–Fe1 pairs at 4.20 Å. The spins form alternating (1 0 −2) layers, 4.4 Å apart.", "This is the lowest state found from 54 collinear starts. The list's distances and energies, per Fe, are from rougher runs with fewer k-points, on the structure relaxed from parallel spins. With the full k-points, and relaxed only where that promised a gain, this state lies 2.0 meV per Fe below parallel spins. Relaxing this order promised next to no gain, so its structure is the one to which the parallel start relaxed. The list leaves out further states, from +0.2 up.", "The electrons with a U may settle in several states, and this is the lowest that a search found in this cell."]}}